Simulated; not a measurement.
{"formula": "Li2NpMo2O10", "space_group": "P-1", "property": "orbital make-up of the electronic states", "method": {"name": "r²SCAN+U (U = 1 eV on Np and 2.7 eV on Mo), with Löwdin's projections of the states", "program": "dft", "known_error": "We haven't tested it with a U on an f shell, and without a U another choice of orbitals often changes a share by 10 to 60% of itself, and typically moves a centre by 0.1 eV, or by 0.3 for an early metal's d and 0.7 for a metal's p."}, "notes": ["The DFT code projects the states on free atoms' orbitals, made orthogonal by Löwdin's method, and our own script averages over energy, so counts and shares are approximate.", "A shell's centre is the mean energy of the middle 80% of its filled states, over all its element's atoms, and its marks are the means around their 10% and 90% points. Its count includes its share of the bonds, so a formally empty shell has one too.", "What a shell has below the lowest energy that is counted, as in the 2s bands of N, O and F, is left out, so its count can be short.", "Energies are from the valence-band top, and states are counted down to −12 eV. A shell may have gaps between its marks, so its centre is a mean and needn't be a level. Weight in a distant band can pull a mark far out, and the centre too.", "The U lowers the filled states of the shell that it acts on and raises the empty ones, so these figures depend on its size.", "In reality the 5f states of Np are much changed by spin–orbit coupling and by correlation, which are left out, so their figures are only a rough guide.", "The shares of the highest filled and the lowest empty state are means over any states that are degenerate with them. Those within 0.3 eV can differ, since a flatter band nearby can outweigh that state.", "The rest of the states lies in shells that aren't named, such as most elements' outer s, or in no orbital, as between the atoms. Most metals' empty p shells aren't projected on, so their neighbours' counts and shares take in part of that weight.", "The d shell of Np is wide enough to take in part of the neighbours' states, so its weight in the filled states can be too high.", "The remaining notes are on the crystal's structure and ground state.", "The ground state's moments on neptunium are the spins alone, without the orbital moments that spin–orbit coupling brings. The real moments on neptunium, and their order, may be quite different, or they may vanish.", "With spin–orbit coupling a gap in r²SCAN+U is usually too narrow, so it needn't be nearer the real one than the gap without.", "r²SCAN+U can choose the wrong magnetic order, or give one to a crystal that really has none."], "caution": "The crystal's structure or ground state is in some doubt; see the notes after the results.", "structure": {"cell": {"a": 5.374, "b": 5.769, "c": 8.237, "alpha": 107.82, "beta": 100.82, "gamma": 104.45}, "sites": [["Li", "2i", 0.4748, 0.2148, 0.4281], ["Np", "1a", 0, 0, 0], ["Mo", "2i", 0.0819, 0.3459, 0.696], ["O", "2i", 0.0193, 0.6245, 0.8237], ["O", "2i", 0.2116, 0.207, 0.8462], ["O", "2i", 0.2209, 0.8754, 0.4558], ["O", "2i", 0.3066, 0.4359, 0.5807], ["O", "2i", 0.3067, 0.0555, 0.1561]], "relaxed_in": "r²SCAN+U (U = 1 eV on Np and 2.7 eV on Mo)", "starting_structure": "a guess, made by putting other elements into another crystal's structure, and relaxing or resizing it with learned potentials"}, "values": {"filled_shells": {"Np 6d": {"electrons_per_atom": 1.6, "centre_eV": -3.34, "lower_mark_eV": -4.6, "upper_mark_eV": -1.9}, "Np 5f": {"electrons_per_atom": 3.7, "centre_eV": -1.38, "lower_mark_eV": -3.2, "upper_mark_eV": 0.0}, "Mo 4d": {"electrons_per_atom": 3.3, "centre_eV": -3.79, "lower_mark_eV": -4.5, "upper_mark_eV": -2.8}, "O 2p": {"electrons_per_atom": 4.7, "centre_eV": -2.2, "lower_mark_eV": -4.2, "upper_mark_eV": -0.7}}, "shares_within_0.3_eV_of_the_valence_band_top_percent": {"Np 5f": 96, "O 2p": 3, "the rest": 1}, "shares_within_0.3_eV_of_the_conduction_band_bottom_percent": {"Np 5f": 83, "O 2p": 9, "Mo 4d": 5, "the rest": 3}, "shares_of_the_highest_filled_state_percent": {"Np 5f": 99, "O 2p": 1}, "shares_of_the_lowest_empty_state_percent": {"Np 5f": 84, "Mo 4d": 7, "O 2p": 6, "the rest": 3}, "other_spins_edge_below_the_valence_band_top_eV": 0.31, "other_spins_edge_above_the_conduction_band_bottom_eV": 0.41, "top_and_bottom_have_opposite_spins": false}, "ground_state": {"method": "r²SCAN+U", "program": "dft", "energy_above_hull_meV_per_atom": 0, "magnetic_order": "ferromagnetic", "kind_of_order_is_decided_in_this_method": false}, "notes_on_the_results": {"notes": ["The remaining notes are on the crystal's structure and ground state.", "The magnetic order is undecided, since the lowest states are too close to rank with confidence.", "The gap depends on the order: in r²SCAN+U and on the same k-points, another state, with opposed spins and no net moment, has a gap that is 0.09 eV wider.", "The electrons with a U may settle in several states, and this is the lowest that a search found in this cell."]}, "run_times": {"this_property": ["r²SCAN+U single point with density of states (15 atoms, 100 k-points, 968-point k-mesh for the density of states, spin-polarised): 2.3 min on 16 vCPUs (Intel Xeon)."]}}